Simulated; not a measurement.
{"formula": "Pt5Cu6Au", "space_group": "Cmmm", "property": "optical response and colour of a metal", "method": {"name": "r²SCAN", "program": "dft", "known_error": "In our tests on 21 metals, its reflectance near 633 nm missed the measured one by 4 percentage points in the median, but by 19 to 28 in copper, TiN and AuAl₂, and in an earlier test by 38 in VN."}, "notes": ["The spectrum is that of independent particles, without local fields or spin–orbit coupling. The free electrons' damping isn't calculated, but taken as 0.1 eV. The transitions between bands are smeared by 0.1 eV, and their lifetimes, which would smooth peaks and dips, are left out.", "A reflectance is a flat surface's at normal incidence, and the colour is that of its mirror reflection in daylight. They and ε are means over polarisations. The film is free-standing and has that mean ε, and the sunlight is AM1.5G. The sphere is far smaller than the wavelength, and a value for a range is a mean over photon energy.", "r²SCAN puts the filled d bands of Cu too high, so any transitions from them begin too low, in a true metal by some tenths of an eV.", "The lowest plasmon is taken as the first energy at which ε₁ rises through zero with an ε₂ under 2, or under 5 if that zero is sharp."], "structure": {"cell": {"a": 3.914, "b": 11.742, "c": 7.116}, "sites": [["Pt", "2a", 0, 0, 0], ["Pt", "4i", 0, 0.3339, 0], ["Pt", "4j", 0, 0.332, 0.5], ["Cu", "4l", 0, 0.5, 0.2475], ["Cu", "8n", 0, 0.1681, 0.2476], ["Au", "2d", 0, 0, 0.5]], "relaxed_in": "r²SCAN", "starting_structure": "a calculated one from the Alexandria database"}, "values": {"unscreened_plasma_energy_of_free_electrons_eV": 6.04, "least_unscreened_plasma_energy_over_polarisations_eV": 5.36, "polarisation_of_plasmon_and_onset": "along a", "lowest_plasmon_eV": null, "interband_onset_eV": null, "reflectance_percent": {"450 nm": 57, "550 nm": 57, "633 nm": 65, "650 nm": 65}, "permittivity_at_633_nm": {"ε1": -9.9, "ε2": 17}, "interband_ε2": {"0.5 eV": 58, "0.75 eV": 41, "1 eV": 33, "1.25 eV": 26, "1.5 eV": 23, "2 eV": 16, "3 eV": 12, "5 eV": 5.2}, "plasmonic_quality_−ε1/ε2_at_633_nm": 0.58, "colour_CIELAB": {"L*": 81, "a*": 5, "b*": 2, "C*": 5}, "sunlight_absorbed_by_an_opaque_piece_percent": 32, "daylight_through_a_10_nm_film_percent": 27, "width_of_hyperbolic_range_eV": 0.0, "absorption_of_a_small_sphere_in_water_um2_per_um3": {"400 to 700 nm": 17, "700 to 1350 nm": 4.3}, "mean_interband_ε2_from_800_to_2500_nm": 34}, "ground_state": {"method": "r²SCAN", "program": "dft", "energy_above_hull_meV_per_atom": 19, "magnetic_order": "none"}, "notes_on_the_results": {"notes": ["The free electrons' plasma energy is 6.04 eV (6.5 along a, 6.1 along b and 5.4 along c). The plasmon is given for light polarised along a, where the crystal conducts best. That polarisation's ε₁ first rises through zero at 7.13 eV, but with an ε₂ of 3.9 that is too damped to count as a plasmon. With such a loss a zero counts only if its width is under a fifth of its energy, and this one's width is more than that energy. That polarisation has no plasmon up to 24 eV.", "For light polarised along a, the ε₂ of the transitions between bands is already over 1 at 0.3 eV, the lowest energy that is looked at, so no onset is given.", "At 633 nm, depending on the polarisation, it reflects 63% along a, 63% along b and 69% along c, a contrast of 6 points.", "The absorption of a small sphere of it in water has no strong, clear peak between 0.5 and 5 eV, but rises to 80 μm² per μm³ by 5 eV. The sphere's plasmon needs ε₁ near −3.5 and a small ε₂.", "From 5.39 eV to 7.15 eV, ε₁ is negative for one polarisation and positive for another. But to count as hyperbolic it has to be larger in size than ε₂ in both, and no such range is 0.05 eV wide. Within that stretch it comes nearest at 6.72 eV, where ε is −0.41 + 4.2i along a, −0.45 + 4.1i along b and 0.45 + 4.0i along c."]}, "run_times": {"this_property": ["r²SCAN single point with independent-particle optics (12 atoms, 400 k-points, 192 bands, k·p interpolation between the k-points): 9.4 min on 4 vCPUs (Intel Xeon)."]}}